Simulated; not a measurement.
{"formula": "CsBiCo2Br8", "space_group": "R-3", "property": "band gap", "method": {"name": "HSE06, without phonons or spin–orbit coupling, but for the values that name the coupling", "program": "dft", "known_error": "In our tests on 44 magnetic insulators of 3d metals, HSE06 missed the measured gap, mostly an edge of absorption, by 0.7 eV on average, and was usually too wide."}, "notes": ["HSE06's band edges were sought on its k-mesh, at points where the ground state's bands lie at or near their edges, and where its own levels pointed to a narrower gap. So a place that symmetry doesn't fix is usually taken from those bands, and is only rough.", "Excitations within a partly filled d shell can absorb light far below this gap.", "That is with the moments along c, and is only an estimate, since a magnet's band edges may be other states in the two methods.", "Coordinates of k are in the reciprocal axes of the conventional cell.", "The remaining notes are on the crystal's structure and ground state.", "r²SCAN+U+rVV10 can choose the wrong magnetic order, or give one to a crystal that really has none."], "values": {"band_gap_eV": 3.41, "gap_type": "indirect, but nearly direct", "valence_top_at": "near k = (0.66, −0.33, 0.46)", "conduction_bottom_at": "zone-boundary point k = (0.5, 0, 0.5)", "least_direct_gap_eV": 3.42, "least_direct_gap_at": "near k = (0.66, −0.33, 0.46)", "band_gap_with_spin_orbit_eV": 2.83, "sizes_of_the_largest_moments_within_atomic_spheres_μB": {"Co": 2.58}}, "structure": {"cell": {"a": 6.786, "c": 29.138}, "sites": [["Cs", "3a", 0, 0, 0], ["Bi", "3b", 0, 0, 0.5], ["Co", "6c", 0, 0, 0.2504], ["Br", "6c", 0, 0, 0.3307], ["Br", "18f", 0.0167, 0.3539, 0.5567]], "relaxed_in": "r²SCAN+U+rVV10 (U = 2.3 eV on Co)", "starting_structure": "a calculated one from the Alexandria database"}, "ground_state": {"method": "r²SCAN+U+rVV10", "program": "dft", "energy_above_hull_meV_per_atom": 52, "band_gap_eV": 2.55, "band_gap_with_spin_orbit_eV": 1.98, "magnetic_order": "antiferromagnetic"}, "notes_on_the_results": {"notes": ["The gap with spin–orbit coupling is HSE06's, less the 0.58 eV that the coupling takes from the gap in r²SCAN+U+rVV10 on this structure."]}, "run_times": {"this_property": ["HSE06 single point with band energies (12 atoms, 25 k-points, bands at 5 k-points, spin-polarised): 58 s on 16 vCPUs (Intel Xeon)."]}}